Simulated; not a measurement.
{"formula": "V6Ru5Pt", "space_group": "Immm", "property": "Bader charges", "method": {"name": "r²SCAN, with Bader's analysis of the density", "program": "our DFT code", "known_error": "In our tests on over 100 crystals, our DFT code's and VASP's mean charges of an element differed by 0.01 e in the median, and by about 0.3 e at most, in perchlorates, where our DFT code's match a calculation with all the electrons."}, "notes": ["Sites are numbered by element in the order of the structure's list, and are given only where an element's atoms differ by 0.05 e or more.", "A Bader charge is not an oxidation state: in a salt it's usually smaller, and in an alloy it also counts how the atoms share the space.", "Our own script averages the atoms' charges, and gives any maximum of the density on a bond between two like atoms of a non-metal or metalloid to those atoms.", "Electrons between the atoms, as in an electride, count as an atom's unless the density has a maximum there.", "The values leave out spin–orbit coupling."], "caution": "The crystal's structure or ground state is in some doubt; see the notes after the results.", "structure": {"cell": {"a": 4.062, "b": 6.595, "c": 12.192}, "sites": [["V", "4g", 0, 0.2362, 0], ["V", "8l", 0, 0.257, 0.3312], ["Ru", "2b", 0, 0.5, 0.5], ["Ru", "4i", 0, 0, 0.1724], ["Ru", "4j", 0.5, 0, 0.3415], ["Pt", "2c", 0.5, 0.5, 0]], "relaxed_in": "r²SCAN", "starting_structure": "a calculated one from the Alexandria database"}, "values": {"mean_charges_e": {"V": 1.11, "Ru": -1.05, "Pt": -1.44}, "charges_of_unlike_sites_e": {"Ru1": -1.15, "Ru2": -1.13, "Ru3": -0.91}, "mean_basin_volumes_Å3": {"V": 9.5, "Ru": 17.5, "Pt": 19.3}}, "ground_state": {"method": "r²SCAN", "program": "our DFT code", "energy_above_hull_meV_per_atom": 93, "magnetic_order": "antiferromagnetic", "kind_of_order_is_decided_in_this_method": false}, "notes_on_the_results": {"notes": ["The remaining notes are on the crystal's structure and ground state.", "The magnetic order is undecided, since a last start reached a state below the one that is given, and no other orders were tried there. DFT often gives a metal weak moments that the real one lacks, so this one's may not be real.", "Relaxed from the opposed order's symmetrised structure and larger moments, the crystal reaches a state with parallel spins that lies 18.9 meV per V below the state that is given."]}, "run_times": {"this_property": ["Our DFT code, r²SCAN single point with Bader charges (24 atoms, 270 k-points, spin-polarised): 2.5 min on 16 vCPUs (Intel Xeon)."]}}